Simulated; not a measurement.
{"formula": "CsMgFe2Cl8", "space_group": "P-1", "property": "effective masses", "method": {"name": "r²SCAN+U+rVV10 without spin–orbit coupling or phonons, as the bare bands' conductivity masses, averaged over each edge's carriers at 300 K", "program": "The DFT code and BoltzTraP2 26.3.1"}, "notes": ["A carrier's mass is the harmonic mean over directions.", "The distance to the next band is the least at one k-point, among the states within 0.1 eV of the edge.", "The moments are held in their order, which a real crystal may have lost at 300 K. Another order, even of nearly the same energy, can halve or double a heavy mass.", "Values are capped at 50 mₑ. A heavier mass is only rough, and the interpolation's noise can make it far too light.", "These masses can depend strongly on the U, and with the same U two codes differed by a quarter in one of our tests. Real carriers in such a crystal may hop as small polarons, which are left out.", "The remaining notes are on the crystal's structure and ground state.", "In our tests on five chlorides and bromides, the gap in r²SCAN with a U was up to 1.5 eV too narrow.", "r²SCAN+U+rVV10 can choose the wrong magnetic order, or give one to a crystal that really has none.", "With a U, an order of the d orbitals can distort a crystal far more than it really does."], "caution": "Some of these results are doubtful; see the notes after them.", "structure": {"cell": {"a": 6.329, "b": 9.29, "c": 11.795, "alpha": 96.4, "beta": 97.36, "gamma": 104.02}, "sites": [["Cs", "2i", 0.1244, 0.4365, 0.1807], ["Mg", "2i", 0.2456, 0.9959, 0.2364], ["Fe", "2i", 0.1364, 0.8057, 0.5516], ["Fe", "2i", 0.3702, 0.1986, 0.9428], ["Cl", "2i", 0.0717, 0.7938, 0.3595], ["Cl", "2i", 0.1021, 0.9806, 0.8626], ["Cl", "2i", 0.1967, 0.1986, 0.3985], ["Cl", "2i", 0.2335, 0.608, 0.5958], ["Cl", "2i", 0.2699, 0.7884, 0.099], ["Cl", "2i", 0.3012, 0.4074, 0.8829], ["Cl", "2i", 0.3947, 0.0126, 0.6323], ["Cl", "2i", 0.4528, 0.193, 0.143]], "relaxed_in": "r²SCAN+U+rVV10 (U = 2.5 eV on Fe)", "starting_structure": "a calculated one from the Alexandria database"}, "values": {"electron_mass_mₑ": "over 50", "electron_masses_by_direction_mₑ": {"along [110]": "over 50", "at 22° from [1−10]": "over 50", "at 3° from the normal to the ab plane": "over 50"}, "electron_density_of_states_mass_mₑ": 17, "effective_density_of_conduction_states_at_300_K_per_cm3": 1.7e+21, "distance_to_the_next_conduction_band_of_its_spin_eV": 0.02, "hole_mass_mₑ": "over 50", "hole_masses_by_direction_mₑ": {"at 5° from b": "over 50", "at 12° from a": "over 50", "at 6° from the normal to the ab plane": "over 50"}, "hole_density_of_states_mass_mₑ": 14, "effective_density_of_valence_states_at_300_K_per_cm3": 1.4e+21, "distance_to_the_next_valence_band_of_its_spin_eV": 0.04}, "ground_state": {"method": "r²SCAN+U+rVV10", "program": "dft", "energy_above_hull_meV_per_atom": 79, "magnetic_order": "antiferromagnetic", "kind_of_order_is_decided_in_this_method": false}, "notes_on_the_results": {"notes": ["Electrons: 63 mₑ along [110], 1600 at 22° from [1−10] and 3300 at 3° from the normal to the ab plane, with a harmonic mean of 180. Their density-of-states mass, with all bands and valleys, is 16.8 mₑ. At the edge's own wavevector, the next band of its spin lies 0.04 eV higher. Among the states within 0.1 eV of the edge, that vertical distance falls to about 0.02 eV.", "Holes: 340 mₑ at 5° from b, 710 at 12° from a and 1300 at 6° from the normal to the ab plane, with a harmonic mean of 590. Their density-of-states mass, with all bands and valleys, is 14.5 mₑ. At the edge's own wavevector, the next band of its spin lies 0.06 eV lower. Among the states within 0.1 eV of the edge, that vertical distance falls to about 0.04 eV.", "The magnetic cell is twice as large as the crystal's primitive cell. That folds the bands, so the next band can be the same one, brought from another wavevector.", "The remaining notes are on the crystal's structure and ground state.", "The crystal's relaxation began in space group C2/m with 12 atoms in the primitive cell, and didn't keep that symmetry.", "The magnetic order is undecided, since the lowest states are too close to rank with confidence."], "on_the_method": {"known_error": "We have no test on magnets or on bands as narrow as its electrons' and holes', whose masses depend strongly on the functional and the U, and whose real carriers often hop as small polarons."}}, "run_times": {"this_property": ["r²SCAN+U+rVV10 single point with band energies, 6 runs (48 atoms, 72 k-points, spin-polarised): from 3.1 min (bands at 26 k-points) to 14 min (bands at 160 k-points) on 16 vCPUs (Intel Xeon), summing to 58 min.", "BoltzTraP2, band interpolation and Boltzmann transport (48 atoms, 24 bands, 26 irreducible k-points): 4 s on 4 vCPUs (Intel Xeon).", "Together these used 16 vCPU-hours."]}}